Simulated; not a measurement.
{"formula": "La3CuSnS7", "space_group": "P6_3", "property": "electronic permittivity and Born charges", "method": {"name": "HSE06 perturbation theory, with the ions held, on the structure from r²SCAN", "program": "dft", "known_error": "In our tests of HSE06 on 19 crystals without moments, the electronic permittivity was typically 2% from the measured one, and at worst 35% too low."}, "notes": ["Those differ slightly, which adds to the error of any difference between the runs, and can by itself fail a check.", "The indices and the reflectance, at normal incidence, hold well below the gap and above the vibrations, and the polarisability is by Clausius and Mossotti's relation. A single permittivity is a mean over directions, and the single index and the reflectance follow from the mean electronic permittivity. The principal indices are listed lowest first, and the birefringence is their spread.", "Tensors have x along a and y in the plane of a and b, and a Born tensor is that of the atom at its site's listed position, with a row for each direction of the field. An element's sites are numbered in the structure's order.", "The structure's stability wasn't tested in HSE06.", "The values leave out spin–orbit coupling.", "The remaining notes are on the crystal's structure and ground state.", "r²SCAN puts Cu's and Ag's filled d levels too high, so such a compound's gap is typically 0.6 to 1.1 eV too narrow, and can close."], "caution": "Some of these results are doubtful; see the notes after them.", "structure": {"cell": {"a": 10.334, "c": 6.137}, "sites": [["La", "6c", 0.1352, 0.3569, 0], ["Cu", "2a", 0, 0, 0.0492], ["Sn", "2b", "1/3", "2/3", 0.4246], ["S", "2b", "1/3", "2/3", 0.8091], ["S", "6c", 0.0917, 0.5743, 0.2602], ["S", "6c", 0.0962, 0.2489, 0.5345]], "relaxed_in": "r²SCAN", "starting_structure": "a calculated one from the Materials Project"}, "values": {"electronic_permittivity": 6.36, "refractive_index": 2.52, "principal_refractive_indices": [2.493, 2.535, 2.535], "birefringence": 0.043, "reflectance_below_the_gap": 0.187, "electronic_polarisability_Å3_per_formula_unit": 43.4, "electronic_permittivity_tensor": [[6.43, 0, 0], [0, 6.43, 0], [0, 0, 6.21]], "born_charges_e": [{"site": "La", "mean": 4.2, "tensor": [[3.65, -0.19, 0.35], [-0.08, 5.18, 0.5], [0.21, -0.06, 3.76]]}, {"site": "Cu", "mean": 0.29, "tensor": [[0.26, -0.02, 0], [0.02, 0.26, 0], [0, 0, 0.35]]}, {"site": "Sn", "mean": 3.21, "tensor": [[3.06, 0.15, 0], [-0.15, 3.06, 0], [0, 0, 3.5]]}, {"site": "S1", "mean": -2.25, "tensor": [[-2.09, -0.04, 0], [0.04, -2.09, 0], [0, 0, -2.57]]}, {"site": "S2", "mean": -2.24, "tensor": [[-2.57, 0.22, 0.18], [0.31, -2.33, -0.19], [0.34, -0.1, -1.81]]}, {"site": "S3", "mean": -2.38, "tensor": [[-3.03, -0.12, 0.08], [-0.26, -1.72, -0.17], [0.02, -0.15, -2.38]]}]}, "ground_state": {"method": "r²SCAN", "program": "dft", "energy_above_hull_meV_per_atom": 0, "magnetic_order": "none"}, "notes_on_the_results": {"notes": ["The field's k-mesh was a little too coarse. So HSE06's response is corrected by two thirds of the change that r²SCAN shows from that mesh to a converged one, since HSE06's electronic permittivity changed by about that share in our tests. Uncorrected, the mean electronic permittivity is 6.27."]}, "run_times": {"this_property": ["HSE06 single point (24 atoms, 12 k-points): 46 s on 16 vCPUs (AMD EPYC).", "HSE06 DFPT permittivity and Born charges with their ground state (24 atoms, 12 k-points): 14 min on 32 vCPUs (AMD EPYC).", "r²SCAN DFPT permittivity and Born charges with their ground state (24 atoms, 12 k-points): 2.0 min on 16 vCPUs (AMD EPYC).", "r²SCAN DFPT permittivity and Born charges with their ground state (24 atoms, 45 k-points, further k-points of its own for the field's response): 89 s on 16 vCPUs (AMD EPYC).", "Together these used 8.7 vCPU-hours."]}}